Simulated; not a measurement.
{"formula": "MnPdRh2S8", "space_group": "P2/m", "property": "relaxed structure and formation energy", "method": {"name": "r²SCAN", "program": "dft", "known_error": "On magnetic metals in our tests, it missed measured formation enthalpies by 0.08 eV per atom and volumes by 2% on average. Its competing phases and elements may have used any of our builds. Put on one zero, their energies agreed within 0.13 meV per atom in nine of ten, but about one magnetic run in fifty ended in another state."}, "notes": ["A learned potential took the relaxation's first steps, and DFT finished it. No distortion of lower symmetry was looked for, except any that an order of spins or orbitals brings, so the crystal may be unstable against one.", "The hull is built from a list of measured and predicted phases of these elements, in the same method. Most of those were relaxed by a learned potential and then loosely by DFT, which in a few left the potential's cell as it was.", "In our tests the cohesive energies of 22 transition metals missed by 0.4 eV per atom on average, and a compound carries its elements' errors in proportion.", "The states at the Fermi level are averaged over about 0.1 eV.", "A label such as S1 counts that element's sites, in the structure's order.", "Our list of phases has no other structure of this formula, so none was compared.", "Without a U, r²SCAN can turn an insulating sulfide or selenide with moments into a metal, as r²SCAN did GaV₄S₈ in our tests, though most such metals had no gap in HSE06 either.", "r²SCAN can give a metal moments that are too large, or that the real one lacks, and can choose the wrong order."], "structure": {"cell": {"a": 4.719, "b": 7.374, "c": 5.886, "beta": 89.55}, "sites": [["Mn", "1a", 0, 0, 0], ["Pd", "1b", 0, 0.5, 0], ["Rh", "2l", 0.5, 0.2504, 0.5], ["S", "2m", 0.1877, 0, 0.3997], ["S", "2n", 0.1857, 0.5, 0.4017], ["S", "4o", 0.3297, 0.2528, 0.884]], "relaxed_in": "r²SCAN", "before_relaxation": {"source": "a calculated one from the Alexandria database", "space_group": "P2/m", "cell": {"a": 4.623, "b": 7.407, "c": 5.622, "beta": 90.74}, "sites": [["Mn", "1a", 0, 0, 0], ["Pd", "1b", 0, 0.5, 0], ["Rh", "2l", 0.5, 0.2388, 0.5], ["S", "2m", 0.1857, 0, 0.371], ["S", "2n", 0.1975, 0.5, 0.3929], ["S", "4o", 0.3029, 0.2251, 0.8893]]}}, "values": {"formation_energy_eV_per_atom": -0.436, "energy_above_hull_meV_per_atom": 137, "cohesive_energy_eV_per_atom": 3.92, "band_gap_eV": 0.0, "states_at_fermi_level_per_eV_per_atom": 0.49, "unenhanced_sommerfeld_coefficient_mJ_per_K2_per_mol_of_atoms": 1.15, "density_g_per_cm3": 5.06, "volume_Å3_per_atom": 17.07, "magnetic_order": "ferrimagnetic", "kind_of_order_is_decided_in_this_method": true, "net_moment_μB_per_formula_unit": 3.27, "dimensions_of_bonding": 3, "is_polar": false, "nearest_neighbours_Å": {"S–S": 2.09, "Rh–S": 2.39, "Pd–S": 2.49, "Mn–S": 2.52}, "neighbours": {"Mn": "6 S at 2.52 Å [MnS₆ octahedron, angles 85 to 95°]", "Pd": "6 S (4 at 2.49 and 2 at 2.53 Å) [PdS₆ octahedron, angles 86 to 94°]", "Rh": "6 S (2 at 2.39 and 4 at 2.44 Å) [RhS₆ octahedron, angles 82 to 98°]", "S1": "1 S at 2.12 Å, 2 Rh at 2.44 Å and 1 Mn at 2.52 Å", "S2": "1 S at 2.09 Å, 2 Rh at 2.44 Å and 1 Pd at 2.53 Å", "S3": "1 S at 2.12 Å, 1 Rh at 2.39 Å, 1 Pd at 2.49 Å and 1 Mn at 2.52 Å"}, "shortest_distances_of_other_pairs_Å": {"Rh–Rh": 3.68, "Mn–Pd": 3.69}, "lowest_mixture_of_other_formulas": [{"formula": "Rh3S8", "space_group": "P2_1/c", "share_of_atoms": 0.611, "formation_energy_eV_per_atom": -0.496, "structure_is_by_analogy": true}, {"formula": "MnS2", "space_group": "P-3m1", "share_of_atoms": 0.167, "formation_energy_eV_per_atom": -0.782, "structure_is_by_analogy": true}, {"formula": "PdS", "space_group": "P4_2/m", "share_of_atoms": 0.167, "formation_energy_eV_per_atom": -0.467, "structure_is_from": "the Materials Project"}, {"formula": "MnS", "space_group": "F-43m", "share_of_atoms": 0.056, "formation_energy_eV_per_atom": -1.12, "structure_is_from": "the Materials Project"}], "energy_above_that_mixture_meV_per_atom": 137}, "notes_on_the_results": {"notes": ["Through its 6 S, Mn shares edges with 2 Pd, and corners with 8 Rh. Through its 6 S, Pd shares edges with 2 Mn, and corners with 8 Rh. Through its 6 S, Rh shares edges with 2 Rh, and corners with 4 Mn and 4 Pd.", "The formation energy is relative to antiferromagnetic δ-Mn (lower in r²SCAN than its usual form), fcc Pd (ferromagnetic in r²SCAN, unlike the real metal; the moments lower that metal by about 10 meV per Pd atom), fcc Rh and orthorhombic S₈.", "The MnS in the mixture lies 45 meV per atom below its usual form, which is in space group Fm-3m (COD 9008675)."]}, "run_times": {"relaxation_and_ground_state": ["The learned potential PET-OMat, first guess at the structure, which DFT may not use (12 atoms): 10 s on 4 vCPUs (AMD EPYC).", "r²SCAN single point, 2 runs (12 atoms): 7 s (180 k-points, light settings) and 22 s (48 k-points, spin-polarised) on 4 vCPUs (AMD EPYC).", "r²SCAN single point, 29 runs (spin-polarised): from 10 s (12 atoms, 180 k-points, light settings) to 1.8 min (24 atoms, 240 k-points) on 16 vCPUs, summing to 15 min.", "r²SCAN relaxation, 4 runs (spin-polarised): from 27 s (12 atoms, 180 k-points, 8 steps) to 46 s (12 atoms, 420 k-points, 5 steps) on 16 vCPUs, summing to 2.4 min.", "r²SCAN single point, 4 runs (12 atoms, spin-polarised, light settings): from 51 s (144 k-points) to 1.8 min (180 k-points) on 16 vCPUs, summing to 5.5 min.", "r²SCAN single point with band energies (12 atoms, 420 k-points, bands at 288 k-points, spin-polarised): 70 s on 16 vCPUs (Intel Xeon).", "Together these used 6.6 vCPU-hours."]}}